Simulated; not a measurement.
{"formula": "Ba3CrZr2O9", "space_group": "C2/m", "property": "band gap and magnetic moments under pressure", "method": {"name": "r²SCAN+U (U = 1 eV on Cr), from cells of slightly less and more volume with the shape and atoms relaxed, at 0 K", "program": "dft", "known_error": "In our tests of r²SCAN on nine mostly stiff crystals without moments, the gap's dE/d ln V was on average 1.0 eV from the measured one and its dE/dP 7 meV per GPa, though a soft crystal's error per GPa can be many times that, and those tests say nothing of a magnet's slopes."}, "notes": ["The remaining notes are on the crystal's structure and ground state.", "r²SCAN+U can choose the wrong magnetic order, or give one to a crystal that really has none.", "With a U, an order of the d orbitals can distort a crystal far more than it really does."], "caution": "Some of these results are doubtful; see the notes after them.", "values": {"gap_slope_with_pressure_meV_per_GPa": -0.1, "gap_slope_with_log_volume_eV": 0.02, "least_direct_gap_slope_with_log_volume_eV": 0.02, "log_moment_slope_with_log_volume": 0.61, "hydrostatic_bulk_modulus_GPa": 165}, "structure": {"cell": {"a": 10.088, "b": 5.779, "c": 7.115, "beta": 90.6}, "sites": [["Ba", "2a", 0, 0, 0], ["Ba", "4i", 0.3329, 0, 0.6635], ["Cr", "2c", 0, 0, 0.5], ["Zr", "4i", 0.3328, 0, 0.1752], ["O", "2b", 0, 0.5, 0], ["O", "4e", 0.25, 0.25, 0], ["O", "4i", 0.1642, 0, 0.3407], ["O", "8j", 0.0775, 0.2366, 0.6567]], "relaxed_in": "r²SCAN+U (U = 1 eV on Cr)", "starting_structure": "a calculated one from the Alexandria database"}, "ground_state": {"method": "r²SCAN+U", "program": "dft", "energy_above_hull_meV_per_atom": 34, "band_gap_eV": 0.66, "magnetic_order": "antiferromagnetic"}, "notes_on_the_results": {"notes": ["With 2% less and more volume (steps of 0.02 in ln V), and the shape and atoms relaxed, in the same magnetic order, the pressure changes by +3.46 and −3.15 GPa, which is a bulk modulus of 165 GPa. Each 1% of volume changes a by 0.35%, b by 0.32% and c by 0.34%, and the angles too.", "The r²SCAN+U gap changes by −2 meV when squeezed and by −1 meV when stretched, so dE/d ln V is 0.02 eV and dE/dP is −0.1 meV per GPa. The two sides differ, so that slope is rough.", "The gap stays direct, so the least direct gap has nearly the same slope.", "The integral of the spin density's size, which is 0.16 μB per atom, changes by −1.16% when squeezed and by +1.27% when stretched, so d ln m/d ln V is 0.61.", "A slope of under 1 eV in the volume is within the method's error, so even its sign is unsure.", "The remaining notes are on the crystal's structure and ground state.", "The crystal's relaxation began in space group P-3m1 with 15 atoms in the primitive cell, and didn't keep that symmetry.", "In our tests on oxides of tetravalent or pentavalent Cr, so narrow a gap in r²SCAN with a U was typically a quarter of HSE06's. So it may be several times too narrow, though the only one that we could set against measurement was too wide."]}, "run_times": {"this_property": ["r²SCAN+U relaxation in a fixed cell, 7 runs (30 atoms, 108 k-points, spin-polarised): from 84 s (2 steps) to 2.9 min (6 steps) on 16 vCPUs (AMD EPYC), summing to 15 min.", "r²SCAN+U single point with band energies, 3 runs (30 atoms, 108 k-points, bands at 49 k-points, spin-polarised): 56 to 67 s each on 16 vCPUs (AMD EPYC), summing to 3.0 min.", "Together these used 4.9 vCPU-hours."]}}